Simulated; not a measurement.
{"formula": "Mg3RhBi", "space_group": "Pmma", "property": "orbital make-up of the electronic states", "method": {"name": "r²SCAN, with Löwdin's projections of the states", "program": "our DFT code", "known_error": "In our tests on 61 crystals, our DFT code and VASP agreed within 0.05 eV on a centre and 1 point on a share nine times in ten, but another choice of orbitals often changes a share by 10 to 60% of itself, and typically moves a centre by 0.1 eV, or by 0.3 for an early metal's d and 0.7 for a metal's p."}, "notes": ["Our DFT code projects the states on free atoms' orbitals, made orthogonal by Löwdin's method, and our own script averages over energy, so counts and shares are approximate.", "A shell's centre is the mean energy of the middle 80% of its filled states, over all its element's atoms, and its marks are the means around their 10% and 90% points. Its count includes its share of the bonds, so a formally empty shell has one too.", "Energies are from the Fermi level, and states are counted down to −12 eV, or −17 for Bi 6s and Bi 6p. A shell may have gaps between its marks, so its centre is a mean and needn't be a level. Weight in a distant band can pull a mark far out, and the centre too.", "Densities of states are of both spins, and are converged to about 5%, except beside narrow peaks and in dips. Those at the Fermi level are averaged over about 0.1 eV, so beside a steep edge they take in its tail.", "These states are calculated without spin–orbit coupling, which would split Bi 6p."], "caution": "Some of these results are doubtful; see the notes after them.", "values": {"filled_shells": {"Rh 4d": {"electrons_per_atom": 9.0, "centre_eV": -1.89, "lower_mark_eV": -3.0, "upper_mark_eV": -1.0}, "Bi 6s": {"electrons_per_atom": 1.9, "centre_eV": -11.14, "lower_mark_eV": -12.5, "upper_mark_eV": -6.2}, "Bi 6p": {"electrons_per_atom": 4.2, "centre_eV": -2.89, "lower_mark_eV": -5.6, "upper_mark_eV": -0.7}}, "states_at_the_fermi_level_per_eV_per_atom": 0.26, "mean_states_per_eV_per_atom_in_ranges_from_the_fermi_level": {"−1.5 to 0 eV": 0.68, "−0.3 to 0 eV": 0.3, "0 to 0.3 eV": 0.25, "0 to 1.5 eV": 0.3}, "shares_at_the_fermi_level_percent": {"Bi 6p": 31, "Rh 4d": 21, "Bi 6s": 2, "the rest": 46}, "states_at_the_fermi_level_per_eV_per_atom_of_its_element": {"Rh 4d": 0.27, "Bi 6s": 0.027, "Bi 6p": 0.41}}, "structure": {"cell": {"a": 8.648, "b": 3.133, "c": 7.999}, "sites": [["Mg", "2e", 0.25, 0, 0.0419], ["Mg", "4i", 0.0359, 0, 0.7329], ["Rh", "2b", 0, 0.5, 0], ["Bi", "2f", 0.25, 0.5, 0.4697]], "relaxed_in": "r²SCAN", "starting_structure": "a calculated one from the Alexandria database"}, "ground_state": {"method": "r²SCAN", "program": "our DFT code", "energy_above_hull_meV_per_atom": 107, "magnetic_order": "none"}, "notes_on_the_results": {"notes": ["Within 1.5 eV of the Fermi level the density of states, per eV and atom and averaged over about 0.1 eV, is highest (1.41) at −1.40 eV. Within 1.5 eV of the Fermi level it is lowest (0.25) at +0.10 eV.", "The rest of the states lies in shells that aren't named, such as most elements' outer s, or in no orbital, as between the atoms. At the Fermi level it is so large that the named shells are a poor description. Most metals' empty p shells aren't projected on, so their neighbours' counts and shares take in part of that weight."]}, "run_times": {"this_property": ["Our DFT code, r²SCAN single point with density of states (10 atoms, 220 k-points, 1,512-point k-mesh for the density of states): 26 s on 16 vCPUs (AMD EPYC)."]}}